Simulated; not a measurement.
{"formula": "HfMoP", "space_group": "P-62m", "property": "phonon-limited electrical resistivity", "method": {"name": "Harmonic phonons and their coupling to the electrons by linear response in PBEsol, with spin–orbit coupling, and then the Boltzmann equation, whose result our own script scales to the converged plasma energy", "program": "dft", "known_error": "In our tests on 16 heavy metals it gave 0.6 to 1.3 times the measured resistivities, and typically 0.85 times."}, "notes": ["The mesh of phonons stands for a supercell 14 Å wide. The electrons' smearing of 0.4 eV, with which the phonons were calculated, can hide a weak charge-density wave. For the sums over the Fermi surface, the phonons and their coupling were interpolated onto a much denser mesh.", "The resistivity that is given without an axis is the inverse of the conductivity's mean over directions, the mean free path is a mean too, and the plasma energy a root mean square.", "The mean free path isn't scaled to the converged plasma energy, and its convergence with the mesh for the Fermi surface wasn't checked. With an eighth of the points on the mesh for the Fermi surface, the resistivity comes out within 1%, and the wire's differs by under 1%. The full mesh's density of states is within 3% of the converged one. The phonons' own mesh wasn't refined.", "In our tests on 19 superconductors, which were without spin–orbit coupling, λ in PBEsol missed the value inferred from experiment by a factor of 1.4 on average.", "It's in PBEsol since we don't run r²SCAN's linear response with spin–orbit coupling."], "caution": "Some of these results are doubtful; see the notes after them.", "values": {"resistivity_300K_microohm_cm": 50, "resistivity_by_axis_300K_microohm_cm": {"a": 82, "c": 28}, "resistivity_rise_300K_percent_per_K": 0.39, "resistivity_77K_microohm_cm": 6.1, "resistivity_of_8nm_wire_along_best_of_three_axes_300K_microohm_cm": 43, "current_weighted_mean_free_path_300K_nm": 6.1, "drude_lifetime_300K_fs": 17, "electronic_thermal_conductivity_by_wiedemann_franz_300K_W_per_m_K": 15, "plasma_energy_eV": 2.4, "plasma_energy_by_axis_eV": {"a": 1.9, "c": 3.1}, "root_mean_square_fermi_speed_1e6_m_per_s": 0.3, "states_of_both_spins_at_fermi_level_per_eV_per_atom": 0.36, "electron_phonon_coupling_lambda": 0.24, "transport_electron_phonon_coupling": 0.25, "phonon_energy_below_which_half_of_the_transport_coupling_lies_meV": 22, "phonon_energy_below_which_half_of_the_resistivity_at_77K_lies_meV": 16}, "structure": {"cell": {"a": 6.903, "c": 3.405}, "sites": [["Hf", "3f", 0.4027, 0, 0], ["Mo", "3g", 0.7471, 0, 0.5], ["P", "1a", 0, 0, 0], ["P", "2d", "1/3", "2/3", 0.5]], "relaxed_in": "r²SCAN", "starting_structure": "a calculated one from the Materials Project"}, "ground_state": {"method": "r²SCAN", "program": "dft", "energy_above_hull_meV_per_atom": 0, "magnetic_order": "none"}, "notes_on_the_results": {"notes": ["The values aren't for the structure given, but for the one to which it relaxes again in PBEsol without spin–orbit coupling, where its volume is 1.9% smaller.", "In μΩ cm, the resistivity is 1207 times the transport coupling, λ_tr, over the square of the plasma energy in eV, times 0.92 for how fully 300 K excites the phonons, and times 1.02 for the rest: the current favours the states that scatter least, and the bands change within kT of the Fermi level. The rise with temperature and the value at 77 K are by Ziman's formula, which at 77 K lay 10 to 80% above the full Boltzmann equation in our tests.", "The wire is a square one along c, the best of three directions at right angles, whose walls scatter every electron diffusely. Wires in other directions may differ: in our two tests on cubic metals, they gave up to 7% more in NiAl, and about twice as much in ReO₃."]}, "run_times": {"this_property": ["PBEsol single point, 2 runs (9 atoms): 7 s (112 k-points) and 13 s (735 k-points) on 4 vCPUs (AMD EPYC).", "PBEsol relaxation (9 atoms, 396 k-points, 6 steps): 20 s on 4 vCPUs (AMD EPYC).", "PBEsol+SOC DFPT electron–phonon coupling with its ground state, Boltzmann resistivity and Eliashberg equations (9 atoms, 128 k-points, 16-point q-mesh, 3,456-point fine k- and q-mesh): 24 min on 60 vCPUs (Intel Xeon).", "Together these used 24 vCPU-hours."]}}